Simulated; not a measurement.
{"formula": "Cu2Au3In", "space_group": "Cmmm", "property": "Bader charges", "method": {"name": "r²SCAN, with Bader's analysis of the density", "program": "our DFT code", "known_error": "In our tests on over 100 crystals, our DFT code's and VASP's mean charges of an element differed by 0.01 e in the median, and by about 0.3 e at most, in perchlorates, where our DFT code's match a calculation with all the electrons."}, "notes": ["Sites are numbered by element in the order of the structure's list, and are given only where an element's atoms differ by 0.05 e or more.", "A Bader charge is not an oxidation state: in a salt it's usually smaller, and in an alloy it also counts how the atoms share the space.", "Our own script averages the atoms' charges, and gives any maximum of the density on a bond between two like atoms of a non-metal or metalloid to those atoms.", "Electrons between the atoms, as in an electride, count as an atom's unless the density has a maximum there.", "The values leave out spin–orbit coupling."], "structure": {"cell": {"a": 4.329, "b": 13.01, "c": 6.898}, "sites": [["Cu", "2a", 0, 0, 0], ["Cu", "2d", 0, 0, 0.5], ["Cu", "4i", 0, 0.3268, 0], ["Au", "4l", 0, 0.5, 0.218], ["Au", "8n", 0, 0.1619, 0.2305], ["In", "4j", 0, 0.344, 0.5]], "relaxed_in": "r²SCAN", "starting_structure": "a calculated one from the Alexandria database"}, "values": {"mean_charges_e": {"Cu": 0.35, "Au": -0.5, "In": 0.8}, "charges_of_unlike_sites_e": {"Cu1": 0.38, "Cu2": 0.27, "Cu3": 0.36, "Au1": -0.46, "Au2": -0.51}, "mean_basin_volumes_Å3": {"Cu": 11.4, "Au": 19.5, "In": 15.8}}, "ground_state": {"method": "r²SCAN", "program": "our DFT code", "energy_above_hull_meV_per_atom": 46, "magnetic_order": "none"}, "run_times": {"this_property": ["Our DFT code, r²SCAN single point with Bader charges (12 atoms, 480 k-points): 22 s on 16 vCPUs (Intel Xeon)."]}}